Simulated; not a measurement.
{"formula": "BaWO4", "space_group": "I4_1/a", "property": "the optical frequencies, with the atoms that move in each", "method": {"name": "lattice dynamics at Γ, starting from the crystal as relaxed in LDA", "program": "our DFT code", "run_in": "LDA", "as_run": ["Our DFT code calculated the vibrations at Γ by perturbation theory in LDA, for the relaxed crystal."], "in_general": "The harmonic frequencies at the zone centre of the primitive cell are calculated in the ground state's own method and magnetic order, for a metal or an insulator. They leave out the longitudinal shift, anharmonicity and the rest of the zone, so they can't show that a crystal is stable. Against 15 or more crystals' measurements, r²SCAN's and HSE06's highest frequency was typically 2 or 3% off, more if soft. Our DFT code gives the force constants, or VASP the forces on displaced atoms, from which our own scripts take them. The scripts impose the crystal's symmetry and the acoustic sum rule, and find the modes."}, "notes": ["Our DFT code calculated the vibrations at Γ by perturbation theory in LDA, for the relaxed crystal."], "values": {"lowest_optical_vibration_at_Γ_in_cm⁻¹": 55, "highest_vibration_at_Γ_without_the_longitudinal_shift_in_cm⁻¹": 932}, "structure": {"origin_choice": 2, "cell": {"a": 5.546, "c": 12.278}, "sites": [["Ba", "4a", 0, 0.25, 0.125], ["W", "4b", 0, 0.25, 0.625], ["O", "16f", 0.1354, 0.0211, 0.706]], "relaxed_in": "LDA", "starting_structure": "a calculated one from the Materials Project"}, "notes_on_the_results": {"notes": ["Optical vibrations at Γ in cm⁻¹, each with the element that has the largest share of its kinetic energy: 55 (75% W), 82 (×2, 44% W), 107 (×2, 67% O), 109 (×2, 57% Ba), 125 (63% Ba), 140 (×2, 38% O), 141 (89% Ba), 169 (100% O), 202 (100% O), 211 (×2, 89% O), 253 (91% O), 298 (×2, 90% O), 329 (99% O), 329 (100% O), 343 (96% O), 350 (×2, 94% O), 377 (98% O), 391 (100% O), 803 (×2, 88% O), 807 (90% O), 813 (×2, 88% O), 831 (87% O), 931 (100% O), 932 (100% O). In a polar crystal these are the transverse frequencies.", "Each element's frequency in cm⁻¹, if one of its atoms moved in every primitive cell, all in step, with the other atoms held, as a root mean square over sites and directions: Ba 112, W 304 and O 519. The root mean square of all the frequencies at Γ, with the three acoustic ones as zero, is 444 cm⁻¹."]}, "run_times": {"this_calculation": ["Our DFT code, LDA DFPT Γ-point phonons with their ground state (12 atoms, 4×4×4 k-mesh): 19 s on 16 vCPUs (AMD EPYC)."]}}